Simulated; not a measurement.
{"formula": "C8H20Cu3N2O14P4", "space_group": "P-1", "property": "band gap", "method": {"name": "HSE06, without phonons or spin–orbit coupling", "program": "dft", "known_error": "In our tests on nine magnetic oxides of copper, HSE06's gap was always wider than the measured one, by 1.4 eV on average."}, "notes": ["The least direct gap is taken within one spin.", "Excitations within a partly filled d shell can absorb light far below this gap.", "Coordinates of k are in the reciprocal axes of the conventional cell.", "The remaining notes are on the crystal's structure and ground state.", "r²SCAN binds monovalent Cu in oxides too weakly against divalent Cu and the metal, by about 0.1 eV for each Cu atom in our test against measurement. So it makes Cu₂O unstable against CuO and Cu, though the real one is stable.", "r²SCAN+rVV10 can choose the wrong magnetic order, or give one to a crystal that really has none."], "caution": "The crystal's structure or ground state is in some doubt; see the notes after the results.", "structure": {"cell": {"a": 6.958, "b": 8.062, "c": 9.111, "alpha": 112.83, "beta": 90.88, "gamma": 93.3}, "sites": [["N", "2i", 0.3491, 0.6151, 0.0722], ["H", "2i", 0.1697, 0.4236, 0.8889], ["H", "2i", 0.1924, 0.4357, 0.582], ["H", "2i", 0.2707, 0.7258, 0.0811], ["H", "2i", 0.2958, 0.572, 0.159], ["H", "2i", 0.3568, 0.5359, 0.8253], ["H", "2i", 0.4006, 0.2495, 0.965], ["H", "2i", 0.4333, 0.2219, 0.7636], ["H", "2i", 0.4808, 0.1776, 0.2142], ["H", "2i", 0.4662, 0.839, 0.6016], ["H", "2i", 0.5217, 0.3772, 0.3895], ["Cu", "1a", 0, 0, 0], ["Cu", "2i", 0.1467, 0.7667, 0.5001], ["C", "2i", 0.2473, 0.2333, 0.3789], ["C", "2i", 0.321, 0.4727, 0.9087], ["C", "2i", 0.4448, 0.3178, 0.8871], ["C", "2i", 0.4593, 0.2385, 0.3422], ["P", "2i", 0.1037, 0.3521, 0.2843], ["P", "2i", 0.1422, 1, 0.3042], ["O", "2i", 0.0719, 0.9893, 0.6626], ["O", "2i", 0.1011, 0.2495, 0.1041], ["O", "2i", 0.0964, 0.6405, 0.6443], ["O", "2i", 0.1739, 0.9221, 0.1228], ["O", "2i", 0.2018, 0.5413, 0.3257], ["O", "2i", 0.221, 0.3079, 0.5477], ["O", "2i", 0.2544, 0.8928, 0.3776]], "relaxed_in": "r²SCAN+rVV10", "starting_structure": "a measured one from the Crystallography Open Database"}, "values": {"band_gap_eV": 4.02, "gap_type": "indirect", "valence_top_at": "zone-boundary point k = (0.5, 0, 0)", "conduction_bottom_at": "zone-boundary point k = (0.5, −0.5, 0)", "least_direct_gap_eV": 4.11, "least_direct_gap_at": "zone-boundary point k = (0.5, 0, 0)", "sizes_of_the_largest_moments_within_atomic_spheres_μB": {"Cu": 0.77}}, "ground_state": {"method": "r²SCAN+rVV10", "program": "dft", "energy_above_hull_meV_per_atom": 164, "band_gap_eV": 1.8, "magnetic_order": "ferrimagnetic", "kind_of_order_is_decided_in_this_method": false}, "notes_on_the_results": {"notes": ["Both edges belong to the minority spin.", "The remaining notes are on the crystal's structure and ground state.", "The magnetic order is undecided, since the lowest states are too close to rank with confidence."]}, "run_times": {"this_property": ["HSE06 single point with band energies (51 atoms, 18 k-points, bands at 9 k-points, spin-polarised): 2.1 min on 16 vCPUs (AMD EPYC)."]}}